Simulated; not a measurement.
{"formula": "Sr3YFeO6", "space_group": "R-3c", "property": "electric field gradients and quadrupole couplings", "method": {"name": "r²SCAN+U (U = 2.5 eV on Fe)", "program": "dft", "known_error": "In our tests on 74 crystals, none a known magnet or with a U, 83 quadrupole couplings lay typically 10% from the measured ones, but small ones can be far off, and in four salts with nearly degenerate d orbitals Fe's Mössbauer splittings were mostly 1.6 to 3 times too large."}, "notes": ["The gradients are for atoms at rest. Vzz is the tensor's principal value of largest size. A coupling is the size of eQVzz/h, for the isotope's tabulated quadrupole moment Q (Stone, IAEA, INDC(NDS)-0833, 2021).", "The gradients are those of the magnetic state, whose order, uneven filling of the orbitals or slight distortion can give a site a gradient or an asymmetry that the structure's symmetry forbids. Where it makes a site's atoms differ, the largest is given. An NQR line leaves out the hyperfine field of that order, which would split it.", "The remaining notes are on the crystal's structure and ground state.", "In our tests on oxides, the gap in r²SCAN with a U missed measured ones by 0.5 eV on average, and was about as often too wide as too narrow.", "r²SCAN+U can choose the wrong magnetic order, or give one to a crystal that really has none."], "values": {"sites": {"Sr": {"Vzz_1e21_V_per_m2": 4.8, "asymmetry": 0.23, "isotope": "87Sr", "quadrupole_coupling_size_MHz": 35.4, "highest_NQR_line_MHz": 5.88}, "Fe": {"Vzz_1e21_V_per_m2": -1.59, "asymmetry": 0.0}, "Y": {"Vzz_1e21_V_per_m2": -17.4, "asymmetry": 0.0}, "O": {"Vzz_1e21_V_per_m2": 2.32, "asymmetry": 0.55, "Vzz_axis": "towards a neighbouring Fe", "isotope": "17O", "quadrupole_coupling_size_MHz": 1.44, "highest_NQR_line_MHz": 0.41}}}, "structure": {"cell": {"a": 9.804, "c": 11.37}, "sites": [["Sr", "18e", 0.3664, 0, 0.25], ["Fe", "6b", 0, 0, 0], ["Y", "6a", 0, 0, 0.25], ["O", "36f", 0.021, 0.176, 0.3889]], "relaxed_in": "r²SCAN+U (U = 2.5 eV on Fe)", "starting_structure": "a guess, made by putting other elements into a known structure and scaling its cell"}, "ground_state": {"method": "r²SCAN+U", "program": "dft", "energy_above_hull_meV_per_atom": 27, "magnetic_order": "antiferromagnetic"}, "notes_on_the_results": {"notes": ["By Löwdin's projections, O's p orbital along the axis of Vzz holds 1.66 electrons, and the two across it 1.69 each on average. These counts move charge from anions to cations, so they compare only between sites with like neighbours, and to about 0.03 electron. In our tests an imbalance of under 0.2 electron followed the gradient poorly."]}, "run_times": {"this_property": ["r²SCAN+U single point with electric field gradients (44 atoms, 4×4×4 k-mesh, spin-polarised): 72 s on 16 vCPUs (AMD EPYC).", "r²SCAN+U single point (44 atoms, 4×4×4 k-mesh, spin-polarised): 95 s on 16 vCPUs (AMD EPYC).", "Together these used 45 vCPU-minutes."]}}